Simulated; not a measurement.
{"subject": "2H-MoS₂ with F on 6.25% of the S sites (2.3×10²¹ cm⁻³)", "series": ["Dopants on 6.25% of the S sites of 2H-MoS₂ (2.3×10²¹ cm⁻³)", "F on S in 2H-MoS₂"], "host": {"name": "2H-MoS₂", "space_group": "P6_3/mmc", "conventional_vectors_ang": {"a": [3.173, 0.0, 0.0], "b": [-1.587, 2.748, 0.0], "c": [0.0, 0.0, 12.436]}, "about": "Its lattice was relaxed beforehand in our DFT code, with r²SCAN+rVV10. It's the bulk layered crystal, and not a monolayer. Where the cell has several layers, only one holds a dopant.", "conduction_edge_at": "0.53 of the way from Γ to K", "valence_edge_at": "Γ"}, "cell": {"about": "One neutral dopant in a periodic cell with the undoped lattice, so the dopants form an ordered array, all of them substitutional, with no pairs, clusters or compensating defects. It doesn't show whether so much can be dissolved, or how much of it would be active in a real sample. In particular, one neutral dopant can't form a negative DX centre by taking another's electron.", "formula": "Mo8S15F", "nearest_dopants_apart_ang": 6.3, "vectors_ang": [[3.173, -5.496, 0.0], [-3.173, -5.496, 0.0], [0.0, 0.0, -12.436]]}, "structure": {"method": "r²SCAN+rVV10 in VASP 6.6.1 (our patched build), on a k-mesh of 4×4×4, shifted off Γ, with our own optimiser. PBEsol first relaxed 6 starts with no symmetry in a cell of 72 atoms: the dopant on its site, with its neighbours moved out or in, with a bond broken in either of two ways, and shaken. r²SCAN+rVV10 then relaxed the lowest few there, each with the symmetry that it nearly had, and the best once more with no symmetry and a bond stretched. The lowest, and up to three others that might be lower at this concentration, were then relaxed in this cell. A form with less symmetry is taken only if it's lower by about 0.03 eV. In r²SCAN+rVV10, a dopant whose valence differs from the replaced atom's began with a moment, and unless one is given lost it, or was lower without it. A hybrid's own relaxation, which wasn't run, might trap a carrier that this leaves free.", "site": "S site, beside 3 Mo", "point_group": "m", "keeps_the_site's_symmetry": false, "dopant's_move_ang": 0.34, "bonds_ang": ["Mo 2.156", "Mo 2.156", "Mo 2.629"], "moment_bohr_magnetons": 1.0, "the_replaced_atom's_bonds_ang": ["Mo 2.405", "Mo 2.405", "Mo 2.405"], "atoms_near_the_dopant_ang": ["F 0.000 0.000 0.000", "Mo 0.234 1.672 1.342", "Mo -1.331 -1.039 1.342", "Mo 1.898 -1.096 1.453", "S 0.274 -0.158 2.893", "S -1.358 2.641 -0.182", "S -2.967 -0.145 -0.182"], "other_forms": [{"energy_over_it_eV": 0.12, "site": "S site, beside 3 Mo", "point_group": "3m", "keeps_the_site's_symmetry": true, "dopant's_move_ang": 0.23, "bonds_ang": ["Mo 2.265", "Mo 2.265", "Mo 2.265"], "moment_bohr_magnetons": 1.0}], "notes": ["Another site or form lies close, and the other methods might prefer it."]}, "lattice_strain": {"method": "r²SCAN+rVV10 in VASP 6.6.1 (our patched build): the doped cell's stress, less the undoped cell's and corrected for the plane waves' cutoff and the forces left on its atoms, over the host's stiffness. This is the strain that would free the cell, to first order, averaged over the dopant's orientations. It includes the free carriers' own effect. The bands below are at the undoped lattice, and the gap's further change is the undoped host's under this strain, in r²SCAN+rVV10.", "known_error": "Against measured lattices, for 17 dopants in Si, Ge, diamond, GaAs, GaSb and two oxides, the median error in the strain over the dopants' density was 0.25 Å³, or 9%, with every sign right, which passed our check. In those oxides, Nb's in SrTiO₃ was 1% too large, and Sn's in In₂O₃ 37% too small. It has no layered host.", "mean_linear_strain_percent": -0.279, "by_axis_percent": {"across c": -0.237, "along c": -0.364}, "linear_strain_over_the_dopants'_density_ang3": -1.21, "gap's_further_change_eV": -0.015}, "bands": {"method": "Each method is a self-consistent run in VASP 6.6.1 (our patched build) on the structure above, with a Gaussian smearing of 0.08 eV and no spin–orbit coupling. Our own script unfolds its orbitals by projecting them on the host's Bloch states. A doped cell's band edge is where most of the weight of the host's edge state has gone, so the dopant's own states may lie in the gap beyond it. Where the dopant splits degenerate states, an edge or valley is the mean of those that fold onto one k-point of the cell. Changes are from the same cell with no dopant, and an edge's own shift is against the mean potential at the cores of the host's atoms beyond the dopant's neighbours. A share on an atom is that of the weight within all the atoms' spheres. Carriers count as free where over half of their orbital (or 35%, if that gives a whole number of them) lies on the host's few states nearest the edge, or nearly all on its nearest dozen, and the edge itself holds some. Two filled orbitals that share one such state evenly count as one. The plane waves reach 430 eV, with the PAW files F, Mo_sv and S_GW. Levels are from the doped cell's valence edge, and their ranges are over the k-points that were run. The dopant's own are the states with over a quarter of their weight on it, within the energies that were looked at.", "known_error": "Which of a dopant's carriers are bound, and its own levels, weren't checked against measurements, and one dopant in a cell can't be a mixture of charge states. Mo on 6.25% of In₂O₃'s In sites has no free electrons here in HSE06, though measured Mo-doped films have 2 to 5×10²⁰ cm⁻³. In our tests on F in ZnO and Al in Si, a cutoff of 620 eV with finer grids moved the meta-GGAs' change of gap, Fermi level and mass by at most 1%. For Al in 54 atoms of Si, a finer k-mesh moved HSE06's by 3%, 1% and under 1%. The array's shape matters. For 147 dopants in two shapes of cell, scaled to one concentration, r²SCAN's change of gap differed by a median of 0.012 eV (28% of it), and for one in ten by over 0.04 eV, or more than its own size. ", "HSE06, a screened hybrid": {"k_mesh": "3×3×3, through Γ", "spin": "It was started with a moment, and the array's moments are all parallel. An edge's level is the two spins' mean.", "outcome": "It gives no free carriers.", "moment_bohr_magnetons": {"cell": 1.0, "in_the_dopant's_sphere": 0.05, "in_its_neighbours'": 0.96}, "undoped_gap_eV": 1.489, "gap_change_eV": 0.066, "conduction_edge": {"shift_eV": 0.012, "weight_kept_percent": 86, "on_the_dopant_percent": 1.6, "split_in_the_majority_spin_between": [{"shift_eV": -0.219, "weight_percent": 19}, {"shift_eV": -0.053, "weight_percent": 19}, {"shift_eV": 0.065, "weight_percent": 20}, {"shift_eV": 0.216, "weight_percent": 28}], "minority_spin_over_majority_eV": -0.026}, "valence_edge": {"shift_eV": -0.054, "weight_kept_percent": 95, "on_the_dopant_percent": 0.5, "minority_spin_over_majority_eV": 0.049}, "gap_between_the_cell's_filled_and_empty_bands_at_the_k_points_run_eV": 1.124, "next_valleys": [{"band": "conduction", "at": "K", "from_the_edge_when_undoped_eV": 0.003, "change_eV": -0.046}], "notes": ["The cell's own gap is narrower than that between these edges, since other states lie between them."]}, "r²SCAN, a meta-GGA": {"k_mesh": "6×6×6, shifted off Γ", "spin": "It was started with a moment, and the array's moments are all parallel. An edge's level is the two spins' mean.", "outcome": "It gives no free carriers.", "moment_bohr_magnetons": {"cell": 1.0, "in_the_dopant's_sphere": 0.05, "in_its_neighbours'": 0.91}, "undoped_gap_eV": 1.03, "gap_change_eV": 0.045, "conduction_edge": {"shift_eV": 0.001, "weight_kept_percent": 84, "on_the_dopant_percent": 1.8, "split_in_the_majority_spin_between": [{"shift_eV": -0.983, "weight_percent": 7}, {"shift_eV": -0.217, "weight_percent": 24}, {"shift_eV": -0.024, "weight_percent": 17}, {"shift_eV": 0.074, "weight_percent": 19}, {"shift_eV": 0.215, "weight_percent": 24}], "minority_spin_over_majority_eV": -0.017}, "valence_edge": {"shift_eV": -0.044, "weight_kept_percent": 95, "on_the_dopant_percent": 0.6, "minority_spin_over_majority_eV": 0.044}, "gap_between_the_cell's_filled_and_empty_bands_at_the_k_points_run_eV": 0.459, "next_valleys": [{"band": "conduction", "at": "K", "from_the_edge_when_undoped_eV": 0.065, "change_eV": -0.037}], "impurity_bands_in_the_gap": [{"spin": "majority", "mean_eV": 0.21, "range_eV": [0.08, 0.38], "filled_percent": 100, "on_the_dopant_percent": 6, "on_its_neighbours_percent": 75, "can_hold_electrons": 1}], "energies_looked_at_eV": [-1.2, 2.3], "notes": ["The cell's own gap is narrower than that between these edges, since other states lie between them."]}, "TASK, a meta-GGA made for band gaps": {"k_mesh": "6×6×6, shifted off Γ", "spin": "It was started with a moment, and the array's moments are all parallel. An edge's level is the two spins' mean.", "outcome": "It gives no free carriers.", "moment_bohr_magnetons": {"cell": 1.0, "in_the_dopant's_sphere": 0.04, "in_its_neighbours'": 1.01}, "undoped_gap_eV": 1.226, "gap_change_eV": 0.037, "conduction_edge": {"shift_eV": -0.01, "weight_kept_percent": 82, "on_the_dopant_percent": 1.7, "split_in_the_majority_spin_between": [{"shift_eV": -0.311, "weight_percent": 14}, {"shift_eV": -0.064, "weight_percent": 21}, {"shift_eV": 0.026, "weight_percent": 18}, {"shift_eV": 0.155, "weight_percent": 29}], "minority_spin_over_majority_eV": 0.003}, "valence_edge": {"shift_eV": -0.047, "weight_kept_percent": 94, "on_the_dopant_percent": 0.6, "minority_spin_over_majority_eV": 0.061}, "gap_between_the_cell's_filled_and_empty_bands_at_the_k_points_run_eV": 0.477, "next_valleys": [{"band": "conduction", "at": "K", "from_the_edge_when_undoped_eV": -0.071, "change_eV": -0.024}], "impurity_bands_in_the_gap": [{"spin": "majority", "mean_eV": 0.28, "range_eV": [0.16, 0.44], "filled_percent": 100, "on_the_dopant_percent": 6, "on_its_neighbours_percent": 76, "can_hold_electrons": 1}, {"spin": "majority", "mean_eV": 1.2, "range_eV": [0.92, 1.55], "filled_percent": 0, "on_the_dopant_percent": 5, "on_its_neighbours_percent": 77, "can_hold_electrons": 1}], "energies_looked_at_eV": [-1.0, 2.5], "notes": ["The cell's own gap is narrower than that between these edges, since other states lie between them.", "In this method the undoped conduction band has another state 0.07 eV further into the gap than the edge that is followed, and so a narrower gap than is given."]}, "LAK, a meta-GGA made for gaps and bonding": {"k_mesh": "6×6×6, shifted off Γ", "spin": "It was started with a moment, and the array's moments are all parallel. An edge's level is the two spins' mean.", "outcome": "It gives no free carriers.", "moment_bohr_magnetons": {"cell": 1.0, "in_the_dopant's_sphere": 0.05, "in_its_neighbours'": 0.98}, "undoped_gap_eV": 1.08, "gap_change_eV": 0.048, "conduction_edge": {"shift_eV": 0.0, "weight_kept_percent": 84, "on_the_dopant_percent": 1.6, "split_in_the_majority_spin_between": [{"shift_eV": -0.229, "weight_percent": 24}, {"shift_eV": -0.051, "weight_percent": 14}, {"shift_eV": 0.053, "weight_percent": 19}, {"shift_eV": 0.212, "weight_percent": 27}], "minority_spin_over_majority_eV": -0.013}, "valence_edge": {"shift_eV": -0.048, "weight_kept_percent": 95, "on_the_dopant_percent": 0.6, "minority_spin_over_majority_eV": 0.047}, "gap_between_the_cell's_filled_and_empty_bands_at_the_k_points_run_eV": 0.576, "next_valleys": [{"band": "conduction", "at": "K", "from_the_edge_when_undoped_eV": 0.039, "change_eV": -0.034}], "impurity_bands_in_the_gap": [{"spin": "majority", "mean_eV": 0.13, "range_eV": [0.0, 0.3], "filled_percent": 100, "on_the_dopant_percent": 6, "on_its_neighbours_percent": 75, "can_hold_electrons": 1}], "energies_looked_at_eV": [-1.0, 2.4], "notes": ["The cell's own gap is narrower than that between these edges, since other states lie between them."]}, "agreement": "The methods agree on the number of free carriers. At the undoped lattice the gap widens in HSE06, r²SCAN, TASK and LAK."}, "run_times": ["PBEsol relaxation of a doped cell in VASP, 6 runs (72 atoms): 535 to 1,320 s each on 8 vCPUs (AMD EPYC, Intel Xeon).", "r²SCAN+rVV10 relaxation of a doped cell in VASP, 4 runs (24 to 72 atoms): 421 to 3,277 s each on 32 vCPUs (AMD EPYC, Intel Xeon).", "r²SCAN+rVV10 relaxation of a doped cell in VASP (24 atoms): 512 s on 16 vCPUs (Intel Xeon).", "r²SCAN+rVV10 stress of the doped cell in VASP (24 atoms): 1,493 s on 32 vCPUs (AMD EPYC).", "r²SCAN+rVV10 stress of the undoped cell in VASP (24 atoms): 587 s on 16 vCPUs (Intel Xeon).", "r²SCAN bands of the doped cell in VASP (24 atoms): 872 s on 32 vCPUs (AMD EPYC).", "r²SCAN bands of the undoped cell in VASP (24 atoms): 352 s on 16 vCPUs (AMD EPYC).", "TASK bands of the doped cell in VASP (24 atoms): 608 s on 32 vCPUs (AMD EPYC).", "TASK bands of the undoped cell in VASP (24 atoms): 322 s on 16 vCPUs (Intel Xeon).", "LAK bands of the doped cell in VASP (24 atoms): 840 s on 32 vCPUs (Intel Xeon).", "LAK bands of the undoped cell in VASP (24 atoms): 322 s on 16 vCPUs (AMD EPYC).", "HSE06 bands of the doped cell in VASP (24 atoms): 6,748 s on 32 vCPUs (AMD EPYC).", "HSE06 bands of the undoped cell in VASP (24 atoms): 2,082 s on 32 vCPUs (AMD EPYC)."]}